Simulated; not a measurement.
{"formula": "ZnMo2O4", "space_group": "Fd-3m", "property": "surface energy and band edges", "of": {"face": "(1 0 0)", "terminations": ["Zn, with Mo2O4 at 1.11 Å beneath it as cut", "Mo2O4, with Zn at 1.11 Å beneath it as cut"]}, "method": {"name": "r²SCAN+U (U = 2.7 eV on Mo) on a slab, with HSE06 for the band edges that are marked so", "program": "dft", "known_error": "Magnets with a gap are untested, and on ten faces of other crystals ionisation energies were on average 0.8 eV too low in r²SCAN and 0.4 eV off in HSE06, and up to 1.7 and 1.1 too low. No slab in those tests had a U."}, "notes": ["The slab was started in the crystal's magnetic order, and no other was tried at the face.", "The band edges are the crystal's own, and leave out the face's states in the gap, which either side may hold.", "The moments are sizes, for each element's outermost atoms, however deep those lie. Each is within a sphere whose radius is about 0.4 of its atom's shortest bond, so a change in that bond at the face changes the value by that alone.", "The cut breaks 10.5 Mo–O (2.14 Å) and 5.3 Zn–O (1.99 Å) bonds per nm², for the two new faces together.", "The slab's two sides differ, so its energy and stress are their means, and any pair of numbers is in the order of the terminations.", "With a U, the d or f electrons at a face may have several states, and no other was sought.", "The slab is bare and stoichiometric. A learned potential (PET-OMat) chose its cut and starting positions, from which r²SCAN+U relaxed it, with its middle held. A reconstruction may have been missed.", "The remaining notes are on the crystal's structure and ground state.", "The gap in r²SCAN+U may be too narrow, but a U on Mo or W can also open a gap in a crystal that is really a metal.", "r²SCAN+U can choose the wrong magnetic order, or give one to a crystal that really has none."], "caution": "Some of these results are doubtful; see the notes after them.", "values": {"mean_surface_energy_J_per_m2": 1.69, "ionisation_energy_eV": [5.06, 4.48], "electron_affinity_eV": [2.62, 2.04], "ionisation_energy_hse06_eV": [4.76, 4.2], "electron_affinity_hse06_eV": [2.31, 1.76], "filled_surface_states_above_valence_top_eV": 0.71, "empty_surface_states_below_conduction_bottom_eV": 0.94, "mean_tensile_surface_stress_averaged_over_directions_N_per_m": 0.1, "outer_atoms_move_out_from_slab_middle_A": [{"Zn": -0.15}, {"O": -0.07, "Mo": -0.09}], "moment_within_spheres_of_topmost_atoms_μB": [{"Mo": 1.6}, {"Mo": {"least": 1.02, "greatest": 1.63}}], "their_moment_within_spheres_in_the_crystal_μB": [{"Mo": 1.74}, {"Mo": 1.74}]}, "structure": {"origin_choice": 2, "cell": {"a": 8.763}, "sites": [["Zn", "8a", 0.125, 0.125, 0.125], ["Mo", "16d", 0.5, 0.5, 0.5], ["O", "32e", 0.2558, 0.2558, 0.2558]], "relaxed_in": "r²SCAN+U (U = 2.7 eV on Mo)", "starting_structure": "a calculated one from the Materials Project", "slab": {"atoms": 84, "thickness_A": 26.5, "surface_cell": {"a": 6.17, "b": 6.17, "gamma": 90.0}}}, "ground_state": {"method": "r²SCAN+U", "program": "dft", "energy_above_hull_meV_per_atom": 0, "magnetic_order": "antiferromagnetic"}, "notes_on_the_results": {"notes": ["Those differ slightly, which adds to the error of any difference between the runs, and can by itself fail a check.", "The remaining notes are on the crystal's structure and ground state.", "The crystal's relaxation began in space group R-3m with 14 atoms in the primitive cell, and ended within 0.03 Å of the higher symmetry of space group Fd-3m.", "In its magnetic order, a distortion strains the crystal by up to 0.9% and shifts atoms by up to 0.04 Å, which is averaged out in the structure that is given.", "A U works against bonds between atoms of Mo or W, and favours moments in their place. In this crystal, atoms of Mo or W have moments, and their polyhedra share edges or faces. Not all such neighbours really bond. But if these do, their moments, their couplings and the gap may be false, and a form with shorter bonds may be more stable. An oxide may also seem much more stable than it is: of 36 with such moments, the U lowered the energy above the hull in 28, and by over 100 meV per atom in 11."]}, "run_times": {"this_property": ["The learned potential PET-OMat, first guess at the structure, which DFT may not use (28 atoms): 8 s on 4 vCPUs (Intel Xeon).", "The learned potential PET-OMat, screening and relaxations of candidate slabs, 4 runs: from 76 s (at most 96 atoms, 1 face) to 4.4 min (at most 96 atoms, 5 faces) on 16 vCPUs (Intel Xeon), summing to 12 min.", "r²SCAN+U single point, 29 runs (spin-polarised): from 18 s (28 atoms, 48 k-points) to 9.5 min (84 atoms, 63 k-points, cell with vacuum) on 16 vCPUs (AMD EPYC), summing to 79 min.", "r²SCAN+U single point, 3 runs (54 k-points, spin-polarised, cell with vacuum): from 7.5 min (84 atoms) to 19 min (112 atoms) on 32 vCPUs, summing to 43 min.", "r²SCAN+U relaxation in a fixed cell, 12 runs (spin-polarised, cell with vacuum): from 1.7 min (56 atoms, 6 k-points, 12 steps) to 15 min (84 atoms, 6 k-points, 16 steps) on 16 vCPUs (AMD EPYC), summing to 63 min.", "r²SCAN+U relaxation in a fixed cell (112 atoms, 24 k-points, spin-polarised, cell with vacuum, 7 steps): 12 min on 32 vCPUs (AMD EPYC).", "HSE06 single point with band energies (28 atoms, 24 k-points, bands at 3 k-points, spin-polarised): 2.3 min on 16 vCPUs (AMD EPYC).", "PBEsol+U single point (28 atoms, 8 k-points, spin-polarised): 12 s on 4 vCPUs (AMD EPYC).", "HSE06 single point, 5 runs (spin-polarised): from 5.5 min (28 atoms, 24 k-points) to 65 min (56 atoms, 6 k-points, cell with vacuum) on 16 vCPUs (AMD EPYC), summing to 4.3 h.", "HSE06 single point (84 atoms, 6 k-points, spin-polarised, cell with vacuum): 1.8 h on 32 vCPUs (AMD EPYC).", "r²SCAN+U single point with band energies (28 atoms, 24 k-points, bands at 1 k-point, spin-polarised): 24 s on 4 vCPUs (AMD EPYC).", "r²SCAN+U single point with band energies, 5 runs (spin-polarised, cell with vacuum): from 5.0 min (84 atoms, 20 k-points, bands at 20 k-points) to 10 min (112 atoms, 15 k-points, bands at 17 k-points) on 16 vCPUs (AMD EPYC), summing to 34 min.", "HSE06 single point (84 atoms, 8 k-points, spin-polarised, cell with vacuum): 27 min on 16 vCPUs (AMD EPYC).", "Together these used 214 vCPU-hours.", "These runs were for 6 cuts of its faces together."]}}